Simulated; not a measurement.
{"formula": "Ca2Au3AlGe4", "space_group": "P-4m2", "property": "relaxed structure and formation energy", "method": {"name": "r²SCAN", "program": "our DFT code", "known_error": "On alloys and other crystals with few anions or none in our tests, it missed measured formation enthalpies by 0.05 eV per atom and volumes by 1.5% on average. Its competing phases and elements may have used any of our builds. Put on one zero, their energies agreed within 0.13 meV per atom in nine of ten, but about one magnetic run in fifty ended in another state."}, "notes": ["A learned potential took the relaxation's first steps, and DFT finished it. No distortion of lower symmetry was looked for, except any that an order of spins or orbitals brings, so the crystal may be unstable against one.", "The values with spin–orbit coupling rest on a further run, with no atom moved. All the others leave it out. In our tests on six compounds, our DFT code and VASP differed by 0.01 eV per atom on average in the coupling's effect on the formation energy.", "The hull is built from a list of measured and predicted phases of these elements, in the same method. Most of those were relaxed by a learned potential and then loosely by DFT, which in a few left the potential's cell as it was.", "In our tests the cohesive energies of 22 transition metals missed by 0.4 eV per atom on average, and a compound carries its elements' errors in proportion.", "The states at the Fermi level are averaged over about 0.1 eV.", "A label such as Au1 counts that element's sites, in the structure's order.", "The formation energy is relative to fcc Ca, fcc Au, fcc Al and diamond Ge.", "Our list of phases has no other structure of this formula, so none was compared."], "values": {"formation_energy_eV_per_atom": -0.473, "energy_above_hull_meV_per_atom": 86, "cohesive_energy_eV_per_atom": 3.83, "band_gap_eV": 0.0, "states_at_fermi_level_per_eV_per_atom": 0.23, "unenhanced_sommerfeld_coefficient_mJ_per_K2_per_mol_of_atoms": 0.55, "density_g_per_cm3": 8.16, "volume_Å3_per_atom": 20.12, "magnetic_order": "none", "formation_energy_with_spin_orbit_eV_per_atom": -0.489, "band_gap_with_spin_orbit_eV": 0.0, "states_at_fermi_level_with_spin_orbit_per_eV_per_atom": 0.23, "dimensions_of_bonding": 3, "is_polar": false, "nearest_neighbours_Å": {"Au–Ge": 2.48, "Al–Ge": 2.63, "Ca–Au": 3.21}, "neighbours": {"Ca": "6 Au (4 at 3.21 and 2 at 3.53 Å), 8 Ge (4 at 3.23 and 4 at 3.55 Å) and 2 Al at 3.53 Å", "Au1": "4 Ge at 2.63 Å, 4 Al at 2.97 Å and 4 Ca at 3.53 Å", "Au2": "5 Ge (1 at 2.48 and 4 at 2.67 Å) and 4 Ca at 3.21 Å", "Al": "4 Ge at 2.63 Å, 4 Au at 2.97 Å and 4 Ca at 3.53 Å", "Ge1 and Ge2": "4 Au at 2.67 Å, 4 Ge at 2.97 Å and 4 Ca at 3.55 Å [distorted cuboctahedron]", "Ge3": "3 Au (1 at 2.48 and 2 at 2.63 Å), 2 Al at 2.63 Å and 4 Ca at 3.23 Å"}, "lowest_mixture_of_other_formulas": [{"formula": "CaAuGe", "space_group": "Pnma", "share_of_atoms": 0.545, "formation_energy_eV_per_atom": -0.788, "structure_is_from": "the Materials Project"}, {"formula": "Ge", "share_of_atoms": 0.218}, {"formula": "Ca2Au9Al3", "space_group": "C2/c", "share_of_atoms": 0.127, "formation_energy_eV_per_atom": -0.598, "structure_is_from": "Alexandria"}, {"formula": "AuAl2", "space_group": "Fm-3m", "share_of_atoms": 0.109, "formation_energy_eV_per_atom": -0.483, "structure_is_from": "the Materials Project"}], "energy_above_that_mixture_meV_per_atom": 86}, "structure": {"cell": {"a": 4.198, "c": 11.417}, "sites": [["Ca", "2g", 0, 0.5, 0.2489], ["Au", "1a", 0, 0, 0], ["Au", "2g", 0, 0.5, 0.6441], ["Al", "1b", 0.5, 0.5, 0], ["Ge", "1c", 0.5, 0.5, 0.5], ["Ge", "1d", 0, 0, 0.5], ["Ge", "2g", 0, 0.5, 0.8615]], "relaxed_in": "r²SCAN", "before_relaxation": {"source": "a calculated one from the Alexandria database", "space_group": "P-4m2", "cell": {"a": 4.22, "c": 11.626}, "sites": [["Ca", "2g", 0, 0.5, 0.2469], ["Au", "1a", 0, 0, 0], ["Au", "2g", 0, 0.5, 0.6451], ["Al", "1b", 0.5, 0.5, 0], ["Ge", "1c", 0.5, 0.5, 0.5], ["Ge", "1d", 0, 0, 0.5], ["Ge", "2g", 0, 0.5, 0.8612]]}}, "notes_on_the_results": {"notes": ["No lower state came from starting with parallel spins."]}, "run_times": {"relaxation_and_ground_state": ["The learned potential PET-MAD, first guess at the structure, which DFT may not use (10 atoms): 13 s on 4 vCPUs (AMD EPYC).", "Our DFT code, r²SCAN single point, 5 runs (10 atoms): from 13 s (243 k-points, light settings) to 26 s (243 k-points, spin-polarised, light settings) on 4 vCPUs (AMD EPYC), summing to 1.7 min.", "Our DFT code, r²SCAN relaxation (10 atoms, 196 k-points, 6 steps): 12 s on 16 vCPUs (AMD EPYC).", "Our DFT code, r²SCAN single point with band energies (10 atoms, 256 k-points, bands at 121 k-points): 16 s on 16 vCPUs (AMD EPYC).", "Our DFT code, r²SCAN single point with density of states (10 atoms, 147 k-points, 1,176-point k-mesh for the density of states): 14 s on 16 vCPUs (AMD EPYC).", "Our DFT code, r²SCAN+SOC single point with density of states (10 atoms, 147 k-points, 1,176-point k-mesh for the density of states): 57 s on 16 vCPUs (AMD EPYC).", "Together these used 34 vCPU-minutes."]}}